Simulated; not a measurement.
{"material": "ZrO2 with Ca on 6.25% of the cation sites and Nb on 12.5% of the cation sites, stress-free", "series": ["Fluorite oxides with 2 Ca on cation sites and 4 Nb on cation sites, in a cell of 32 formula units, stress-free: the host changes", "ZrO2 with 2 X on cation sites and 4 Nb on cation sites, in a cell of 32 formula units, stress-free: the element X changes", "ZrO2 with n Ca on cation sites and 2n Nb on cation sites, in a cell of 32 formula units, stress-free: the number n changes"], "method": "Plane-wave PAW DFT in our DFT code, with static nuclei, in a neutral periodic cell of 32 formula units, Zr26Nb4Ca2O64. Structures were searched with the learned potential PET-MAD, which also proposed the steps, and relaxed on r²SCAN+rVV10's forces at the k-point (¼, ¼, ¼). Values in r²SCAN, PBEsol and LDA are each relaxed again in that functional, on its own lattice, and HSE06's are single points on the r²SCAN+rVV10 structures. Energies, gaps and charges are taken on four k-points that include Γ, after a search for lower electronic states, which also tries spin in the main method, and in the others if the gap is narrow. A gap is between the last filled and the first empty level there, a defect's included. The smooth cutoff is centred at 570 eV, or 510 eV in HSE06. The cell's edges are free and its angles held, but for the monoclinic phase's own. The polar phase's long axis is a, its polar and spacer layers alternate along b, and its polar axis is c. Space groups are those of the pure oxides. Each phase was tested for a plateau by relaxing its atoms further, towards 0.001 eV/Å, and then its cell if they moved, and any fall of over 0.5 meV per formula unit was kept. The cations are in one fixed quasi-random arrangement. Coordinations are Hoppe's effective ones, with their weighted bond lengths. The search for the tetragonal phase leans against forms in which Hf and Zr lose their eighth bond, and of two searches for a sevenfold phase, one that keeps it whole is preferred to one that half collapses. Two cells' levels are lined up by the mean electrostatic potential at their O atoms. There is no vibrational, surface or interface energy.", "known_errors": ["The checks against measurements give mean differences, for r²SCAN+rVV10 unless another method is named. Our marks were set beforehand. A value's is in brackets, and changes between compositions or stresses have to be within 50% of their size, with 80% going the right way.", "The polar phase's lattice constants, against measured ones of HfO2 with Ce, Y or Zr and of ZrO2: 0.6% off on 16 values (mark 1%). This met our marks.", "The HSE06 gap, against a film of Hf0.5Zr0.5O2: 6% too high on 1 value (mark 10%). This met our marks.", "The tetragonal phase's energy over the monoclinic's at 0 K, against the heats of that change in hot HfO2 and ZrO2: 28% too high on 2 values (mark 30%); the change is 98% off. This missed our marks.", "Whether the dopants with which one lab found a high remanent polarisation (Y, La, Sr, Ba, Nd, Sm and Er) favour polar over monoclinic HfO2, at 6.25%, more than those with a low one (Al, Ga, In, Mg, Co and Ni): 42 of 42 pairs go the right way. This met our marks. The order within either group wasn't tested.", "Which way HfO2's phases move with more Y, Sr, Ba, Mg or Ce, against experiment: 5 of 6 go the right way. This met our marks. The wrong one is Mg's.", "Other dopants weren't checked, nor the effects of vacancies or strain.", "VASP's r²SCAN+rVV10 differs by 6% on 23 energies (of 36 meV per formula unit on average).", "In undoped crystals, on 33 energies (of 47 meV per formula unit on average), the differences from the RPA are 6% for r²SCAN+rVV10, 33% for r²SCAN, 13% for PBEsol, 35% for LDA and 50% for HSE06.", "A doped cell's stress-free phases are searched twice, the second time harder. So a lower form may remain.", "Another quasi-random arrangement of the dopants changed 84 energies between phases by 24% on average, and 28 meV per formula unit at most."], "energy_over_the_polar_phase_meV_per_formula_unit": {"monoclinic (P2₁/c)": {"r²SCAN+rVV10": -47.3, "r²SCAN": -61.1, "PBEsol": -64.2, "LDA": -52.1, "HSE06": -72.8, "methods_agree_on_the_sign": "yes"}, "antipolar orthorhombic (Pbca)": {"r²SCAN+rVV10": -10.6, "r²SCAN": -5.6, "PBEsol": -8.2, "LDA": -10.3, "HSE06": -2.3, "methods_agree_on_the_sign": "yes"}, "tetragonal (P4₂/nmc)": {"r²SCAN+rVV10": 15.0, "r²SCAN": 12.8, "PBEsol": 17.1, "LDA": 3.8, "HSE06": 14.6, "methods_agree_on_the_sign": "yes"}}, "lowest_of_these": {"r²SCAN+rVV10": "monoclinic", "r²SCAN": "monoclinic", "PBEsol": "monoclinic", "LDA": "monoclinic", "HSE06": "monoclinic"}, "r²SCAN+rVV10_over_the_polar_phase_in_two_other_quasi_random_arrangements_searched_once_meV_per_formula_unit": [{"monoclinic": -36.7, "antipolar": -11.6, "tetragonal": 8.1}, {"monoclinic": -22.6, "antipolar": -11.5, "tetragonal": 1.1}], "changes": {"from": "ZrO2, stress-free", "the monoclinic (P2₁/c) phase's energy over the polar phase's, in meV per formula unit": {"r²SCAN+rVV10": -13.1, "r²SCAN": -10.7, "PBEsol": -11.5, "LDA": -12.6, "HSE06": -10.1, "methods_agree_on_the_sign": "yes"}, "the antipolar orthorhombic (Pbca) phase's energy over the polar phase's, in meV per formula unit": {"r²SCAN+rVV10": 3.2, "r²SCAN": 4.4, "PBEsol": 3.0, "LDA": 2.9, "HSE06": 5.1, "methods_agree_on_the_sign": "yes"}, "the tetragonal (P4₂/nmc) phase's energy over the polar phase's, in meV per formula unit": {"r²SCAN+rVV10": -11.8, "r²SCAN": -17.6, "PBEsol": -8.9, "LDA": -6.3, "HSE06": -17.1, "methods_agree_on_the_sign": "yes"}, "the polar phase's gap, in eV": {"r²SCAN+rVV10": -0.88, "r²SCAN": -0.87, "PBEsol": -0.78, "LDA": -0.8, "HSE06": -0.92, "methods_agree_on_the_sign": "yes"}, "the polar phase's last filled and first empty levels, in eV": {"HSE06": [0.07, -0.85]}}, "phases": {"polar orthorhombic (Pca2₁)": {"search": "PET-MAD relaxed 51 starts, of which 51 kept this phase, and r²SCAN+rVV10 refined 2.", "r²SCAN+rVV10": {"a_b_c_A": [5.268, 5.052, 5.096], "volume_per_cation_site_A3": 33.9, "by_element": {"Nb": {"coordination": 6.3, "bond_A": 2.037, "bader_charge_e": 2.87}, "Zr": {"coordination": 6.6, "bond_A": 2.141, "bader_charge_e": 2.69}, "Ca": {"coordination": 6.8, "bond_A": 2.301, "bader_charge_e": 1.58}, "O": {"coordination": 3.3, "bond_A": 2.128, "bader_charge_e": -1.32}}, "mean_anion_shifts_from_fluorite_A": {"tetragonal_along_a": 0.355, "polar_along_c": 0.269, "antipolar_along_c": 0.263}, "rms_shift_from_the_pure_phase_A": 0.12}, "r²SCAN": {"a_b_c_A": [5.287, 5.064, 5.109]}, "PBEsol": {"a_b_c_A": [5.254, 5.042, 5.084]}, "LDA": {"a_b_c_A": [5.205, 5.007, 5.044]}, "gap_eV": {"r²SCAN+rVV10": 3.52, "r²SCAN": 3.53, "PBEsol": 3.09, "LDA": 3.1, "HSE06": 4.6}}, "monoclinic (P2₁/c)": {"search": "PET-MAD relaxed 51 starts, of which 51 kept this phase, and r²SCAN+rVV10 refined 2.", "r²SCAN+rVV10": {"a_b_c_A": [5.275, 5.122, 5.227], "angles_deg": [90.0, 90.0, 99.1], "volume_per_cation_site_A3": 34.87, "by_element": {"Nb": {"coordination": 6.2, "bond_A": 2.03, "bader_charge_e": 2.86}, "Zr": {"coordination": 6.7, "bond_A": 2.14, "bader_charge_e": 2.68}, "Ca": {"coordination": 6.8, "bond_A": 2.294, "bader_charge_e": 1.58}, "O": {"coordination": 3.3, "bond_A": 2.128, "bader_charge_e": -1.32}}}, "r²SCAN": {"a_b_c_A": [5.316, 5.148, 5.224], "angles_deg": [90.0, 90.0, 99.4]}, "PBEsol": {"a_b_c_A": [5.282, 5.124, 5.208], "angles_deg": [90.0, 90.0, 99.6]}, "LDA": {"a_b_c_A": [5.224, 5.079, 5.176], "angles_deg": [90.0, 90.0, 99.5]}, "gap_eV": {"r²SCAN+rVV10": 3.53, "r²SCAN": 3.5, "PBEsol": 3.07, "LDA": 3.1, "HSE06": 4.6}, "last_filled_and_first_empty_levels'_shifts_from_the_polar_phase_eV": {"HSE06": [-0.05, -0.05]}}, "antipolar orthorhombic (Pbca)": {"search": "PET-MAD relaxed 51 starts, of which 51 kept this phase, and r²SCAN+rVV10 refined 2.", "r²SCAN+rVV10": {"a_b_c_A": [5.256, 5.025, 5.085], "volume_per_cation_site_A3": 33.58, "by_element": {"Nb": {"coordination": 6.4, "bond_A": 2.044, "bader_charge_e": 2.87}, "Zr": {"coordination": 6.7, "bond_A": 2.146, "bader_charge_e": 2.69}, "Ca": {"coordination": 6.7, "bond_A": 2.301, "bader_charge_e": 1.58}, "O": {"coordination": 3.3, "bond_A": 2.132, "bader_charge_e": -1.32}}}, "r²SCAN": {"a_b_c_A": [5.266, 5.038, 5.101]}, "PBEsol": {"a_b_c_A": [5.245, 5.015, 5.074]}, "LDA": {"a_b_c_A": [5.207, 4.979, 5.03]}, "gap_eV": {"r²SCAN+rVV10": 3.15, "r²SCAN": 3.16, "PBEsol": 2.77, "LDA": 2.76, "HSE06": 4.21}, "last_filled_and_first_empty_levels'_shifts_from_the_polar_phase_eV": {"HSE06": [0.22, -0.17]}}, "tetragonal (P4₂/nmc)": {"search": "PET-MAD relaxed 91 starts, of which 79 kept this phase, and r²SCAN+rVV10 refined 10.", "r²SCAN+rVV10": {"a_b_c_A": [5.241, 5.076, 5.094], "volume_per_cation_site_A3": 33.88, "by_element": {"Nb": {"coordination": 5.2, "bond_A": 1.974, "bader_charge_e": 2.86}, "Zr": {"coordination": 6.4, "bond_A": 2.143, "bader_charge_e": 2.69}, "Ca": {"coordination": 7.6, "bond_A": 2.34, "bader_charge_e": 1.59}, "O": {"coordination": 3.1, "bond_A": 2.121, "bader_charge_e": -1.32}}, "rms_shift_from_the_pure_phase_A": 0.18, "share_of_Hf_and_Zr_with_eight_bonds_of_those_that_vacancies_allow": 0.92}, "r²SCAN": {"a_b_c_A": [5.308, 5.094, 5.111]}, "PBEsol": {"a_b_c_A": [5.215, 5.065, 5.084]}, "LDA": {"a_b_c_A": [5.105, 5.032, 5.043]}, "gap_eV": {"r²SCAN+rVV10": 3.54, "r²SCAN": 3.7, "PBEsol": 3.11, "LDA": 2.88, "HSE06": 4.64}, "last_filled_and_first_empty_levels'_shifts_from_the_polar_phase_eV": {"HSE06": [-0.04, 0.0]}}, "non-polar orthorhombic (Pbcn)": {"search": "PET-MAD relaxed 27 starts, of which 0 kept this phase, and r²SCAN+rVV10 refined 2.", "not_found": "In r²SCAN+rVV10 it relaxed to a structure nearer to the tetragonal phase. It ended 0.17 Å rms from the pure tetragonal phase, with 0 atoms over 0.7 Å from its sites, and 9% of the way to the polar phase. That end lies at +14.4 meV per formula unit from the polar phase."}}, "r²SCAN+rVV10_structure_of_the_polar_phase": {"cell_A": [[10.536, 0.0, 0.0], [0.0, 10.103, 0.0], [0.0, 0.0, 10.191]], "fractional_positions": {"Nb": "0.0163 0.0096 0.0027; 0.5182 0.5094 0.4967; 0.4821 0.7407 0.7533; 0.7347 0.5099 0.2439", "Zr": "0.0160 0.0067 0.4994; 0.9895 0.2445 0.2506; 0.9814 0.2436 0.7504; 0.0157 0.5082 0.0004; 0.0188 0.5065 0.4972; 0.9868 0.7397 0.2485; 0.9861 0.7374 0.7463; 0.2387 0.0135 0.2486; 0.2342 0.0055 0.7528; 0.2728 0.2461 0.0009; 0.2620 0.2393 0.5029; 0.2336 0.5036 0.7519; 0.2627 0.7419 0.0050; 0.2649 0.7409 0.4988; 0.5136 0.0125 0.0002; 0.5142 0.0120 0.4939; 0.4831 0.2401 0.7412; 0.5012 0.4976 0.0103; 0.4861 0.7463 0.2541; 0.7356 0.0090 0.2504; 0.7355 0.0069 0.7510; 0.7619 0.2426 0.9954; 0.7650 0.2391 0.4974; 0.7313 0.5079 0.7520; 0.7618 0.7456 0.0028; 0.7667 0.7399 0.4993", "Ca": "0.2405 0.5083 0.2505; 0.4892 0.2452 0.2511", "O": "0.1370 0.1476 0.1241; 0.1151 0.1429 0.3755; 0.1336 0.1415 0.6293; 0.1035 0.1330 0.8783; 0.0620 0.4040 0.1685; 0.1767 0.4012 0.4383; 0.0609 0.4098 0.6802; 0.1737 0.4038 0.9198; 0.1213 0.6558 0.1184; 0.1134 0.6501 0.3803; 0.1376 0.6399 0.6263; 0.1119 0.6445 0.8736; 0.0625 0.9182 0.1733; 0.1822 0.9090 0.4307; 0.0684 0.9051 0.6793; 0.1821 0.9154 0.9384; 0.3775 0.0970 0.1188; 0.3641 0.1087 0.3792; 0.3835 0.0982 0.6259; 0.3651 0.1099 0.8711; 0.3482 0.3648 0.1308; 0.4334 0.3560 0.4492; 0.3120 0.3357 0.6791; 0.4316 0.3488 0.9022; 0.3946 0.6273 0.1212; 0.3807 0.6072 0.3899; 0.3961 0.6066 0.6318; 0.3576 0.6103 0.8759; 0.3126 0.8406 0.1858; 0.4296 0.8453 0.4301; 0.3162 0.8321 0.6870; 0.4324 0.8439 0.9179; 0.6448 0.1363 0.1189; 0.6261 0.1392 0.3806; 0.6332 0.1350 0.6257; 0.6139 0.1461 0.8729; 0.5814 0.4287 0.1841; 0.6817 0.4153 0.4262; 0.5675 0.4103 0.6655; 0.6772 0.4125 0.9296; 0.6432 0.6491 0.1309; 0.6184 0.6380 0.3758; 0.6318 0.6444 0.6260; 0.6012 0.6461 0.8742; 0.5668 0.9093 0.1761; 0.6781 0.9009 0.4252; 0.5616 0.8940 0.6833; 0.6831 0.9089 0.9271; 0.8935 0.1117 0.1194; 0.8684 0.1033 0.3733; 0.8835 0.1067 0.6248; 0.8632 0.1037 0.8769; 0.8115 0.3475 0.1857; 0.9287 0.3395 0.4298; 0.8100 0.3384 0.6820; 0.9247 0.3446 0.9255; 0.8774 0.5998 0.1280; 0.8626 0.6040 0.3708; 0.8839 0.6043 0.6244; 0.8598 0.6172 0.8759; 0.8204 0.8425 0.1772; 0.9312 0.8400 0.4297; 0.8167 0.8406 0.6795; 0.9387 0.8550 0.9336"}}, "notes_on_the_results": {"doubts": ["Of the Hf and Zr that could have eight bonds in the tetragonal cell, fewer keep them in r²SCAN (46%) than in r²SCAN+rVV10 (92%). So that cell has distorted there, and part of the difference between the functionals is one of structure."]}, "run_times": ["one phase's search with PET-MAD, and its r²SCAN+rVV10 relaxations in our DFT code, 20 runs (96 atoms): 113 to 1,093 s each on 8 vCPUs (AMD EPYC, AMD EPYC 9755, Intel Xeon).", "tighter r²SCAN+rVV10 relaxations of the phases in our DFT code, 12 runs (96 atoms): 45 to 72 s each on 8 vCPUs (AMD EPYC 9755).", "r²SCAN+rVV10 single points in our DFT code, with a search for lower electronic states and Bader charges (96 atoms): 1,920 s on 8 vCPUs (AMD EPYC 9755).", "the phases, bands and saddle relaxed again in r²SCAN, in our DFT code, with steps from PET-MAD (96 atoms): 1,699 s on 8 vCPUs (AMD EPYC 9755).", "tighter r²SCAN relaxations of the phases in our DFT code (96 atoms): 254 s on 8 vCPUs (AMD EPYC 9755).", "r²SCAN single points in our DFT code, with a search for lower electronic states (96 atoms): 785 s on 8 vCPUs (AMD EPYC 9755).", "the phases, bands and saddle relaxed again in PBEsol, in our DFT code, with steps from PET-MAD (96 atoms): 1,380 s on 8 vCPUs (AMD EPYC 9755).", "tighter PBEsol relaxations of the phases in our DFT code (96 atoms): 215 s on 8 vCPUs (AMD EPYC 9755).", "PBEsol single points in our DFT code, with a search for lower electronic states (96 atoms): 210 s on 8 vCPUs (AMD EPYC 9755).", "the phases, bands and saddle relaxed again in LDA, in our DFT code, with steps from PET-MAD (96 atoms): 1,550 s on 8 vCPUs (AMD EPYC 9755).", "tighter LDA relaxations of the phases in our DFT code (96 atoms): 171 s on 8 vCPUs (AMD EPYC 9755).", "LDA single points in our DFT code, with a search for lower electronic states (96 atoms): 126 s on 8 vCPUs (AMD EPYC 9755).", "HSE06 single points in our DFT code, with a search for lower electronic states (96 atoms): 56 s on one H100.", "r²SCAN+rVV10 single points in our DFT code, with a search for lower electronic states, 2 runs (96 atoms): 186 to 231 s each on 8 vCPUs (AMD EPYC 9755)."]}